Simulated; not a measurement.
{"formula": "Li2GeF6", "space_group": "P321", "property": "dielectric response", "method": {"name": "r²SCAN perturbation theory, at 0 K", "program": "dft", "known_error": "In our tests against measurements, in r²SCAN, electronic permittivities of main-group and closed-shell compounds were typically 4% too high (65 crystals), and static ones under 20 were 4% off (85, mostly measured at room temperature)."}, "notes": ["The indices and the reflectance, at normal incidence, hold well below the gap and above the vibrations, and the polarisability is by Clausius and Mossotti's relation. A single permittivity is a mean over directions, and the single index and the reflectance follow from the mean electronic permittivity. The principal indices are listed lowest first, and the birefringence is their spread.", "Tensors have x along a and y in the plane of a and b, and a Born tensor is that of the atom at its site's listed position, with a row for each direction of the field. An element's sites are numbered in the structure's order.", "The listed frequencies are harmonic, at Γ and transverse, with each degenerate set given once. Stability away from Γ wasn't calculated.", "The static permittivity is for a cell that keeps its shape, so it leaves out any part from a piezoelectric strain.", "The remaining notes are on the crystal's structure and ground state.", "The gap of a halide in r²SCAN is typically 25 to 35% too narrow, by our tests."], "structure": {"cell": {"a": 8.371, "c": 4.566}, "sites": [["Li", "3e", 0.3664, 0, 0], ["Li", "3f", 0.7012, 0, 0.5], ["Ge", "1a", 0, 0, 0], ["Ge", "2d", "1/3", "2/3", 0.4908], ["F", "6g", 0.0968, 0.2053, 0.2216], ["F", "6g", 0.1288, 0.5788, 0.2676], ["F", "6g", 0.2235, 0.4611, 0.7132]], "relaxed_in": "r²SCAN", "starting_structure": "a measured one from the Crystallography Open Database"}, "values": {"static_permittivity": 6.3, "electronic_permittivity": 2.04, "ionic_permittivity": 4.26, "refractive_index": 1.43, "principal_refractive_indices": [1.419, 1.432, 1.432], "birefringence": 0.013, "reflectance_below_the_gap": 0.031, "electronic_polarisability_Å3_per_formula_unit": 5.67, "static_permittivity_tensor": [[6.4, 0, 0], [0, 6.4, 0], [0, 0, 6.09]], "electronic_permittivity_tensor": [[2.05, 0, 0], [0, 2.05, 0], [0, 0, 2.01]], "born_charges_e": [{"site": "Li1", "mean": 1.14, "tensor": [[1.12, 0, 0], [0, 1.15, -0.01], [0, 0.06, 1.15]]}, {"site": "Li2", "mean": 1.09, "tensor": [[1.14, 0, 0], [0, 1.12, 0], [0, 0.09, 1.0]]}, {"site": "Ge1", "mean": 3.53, "tensor": [[3.54, 0, 0], [0, 3.54, 0], [0, 0, 3.51]]}, {"site": "Ge2", "mean": 3.5, "tensor": [[3.56, -0.02, 0], [0.02, 3.56, 0], [0, 0, 3.4]]}, {"site": "F1", "mean": -0.96, "tensor": [[-0.78, 0.02, -0.08], [0.01, -1.15, -0.27], [-0.08, -0.29, -0.95]]}, {"site": "F2", "mean": -0.96, "tensor": [[-1.09, -0.15, -0.2], [-0.15, -0.86, -0.19], [-0.2, -0.2, -0.93]]}, {"site": "F3", "mean": -0.95, "tensor": [[-0.78, 0.01, 0.09], [-0.01, -1.16, 0.26], [0.1, 0.28, -0.92]]}], "infrared_active_frequencies_cm-1": [81, 118, 119, 124, 137, 158, 176, 218, 230, 234, 246, 251, 254, 268, 270, 293, 294, 302, 304, 318, 322, 327, 334, 341, 351, 377, 391, 425, 444, 449, 490, 497, 504, 586, 597, 601, 627, 640, 647], "permittivity_that_each_adds": [0.0, 0.0, 0.0, 0.01, 0.04, 0.01, 0.07, 0.21, 0.05, 0.04, 0.56, 0.56, 0.02, 0.19, 0.03, 0.52, 0.41, 0.01, 0.46, 0.0, 0.09, 0.01, 0.01, 0.25, 0.21, 0.01, 0.01, 0.03, 0.01, 0.03, 0.0, 0.0, 0.0, 0.14, 0.23, 0.0, 0.01, 0.0, 0.0], "other_optical_frequencies_cm-1": [90, 111, 129, 239, 280, 305, 319, 347, 361, 428, 581, 619, 639], "highest_polar_longitudinal_frequency_cm-1": 683}, "ground_state": {"method": "r²SCAN", "program": "dft", "energy_above_hull_meV_per_atom": 0, "magnetic_order": "none"}, "notes_on_the_results": {"notes": ["Of the 4.26 that the ions add to the mean permittivity, 0.56 comes from the vibration at 246 cm⁻¹ (kinetic energy 77% F and 22% Li), 0.56 from that at 251 cm⁻¹ (65% Li and 32% F) and 0.52 from that at 293 cm⁻¹ (73% Li and 23% F). The lowest vibration that adds 0.1 or more is at 218 cm⁻¹ (69% Li and 29% F), and adds 0.21. The polar vibrations' mean frequency, weighted by what each adds and taken over inverse squares, is 283 cm⁻¹. That leaves out those under 176 cm⁻¹, which together add only 0.06.", "The lowest optical vibration's kinetic energy is 52% F and 45% Ge, and the highest one's 65% F and 31% Ge."]}, "run_times": {"this_property": ["r²SCAN DFPT Γ-point phonons, permittivity and Born charges with their ground state (27 atoms, 36 k-points, further k-points of its own for the field's response): 5 s on one H100 GPU."]}}